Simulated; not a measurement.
{"formula": "Al2SbAs", "space_group": "P-4m2", "property": "a dopant's or impurity's charge states, levels and formation energy", "of": {"defect": "Fe on Al's site"}, "series": ["Guests on Al's site in Al2SbAs (P-4m2)", "Fe on Al's site in different crystals"], "results": {"r²SCAN+rVV10": {"method": {"name": "r²SCAN+rVV10 supercell at one k-point, searched from several starting structures in PBEsol, corrected for its size, and set against HSE06's band edges, with the energies of the states that are stable or nearly so from a larger supercell of 96 atoms at four k-points", "program": "VASP 6.6.1 for the supercells and the alignment of the band edges, and our DFT code for the host's permittivities, gap in HSE06 and competing phases, with our own scripts for the search, the relaxations and the size correction", "known_error": "As it's run here, against 45 measured levels of 3d metals on a site (19 in Si or Ge), this method was 0.21 eV off on average, or 17% of the gap (101% at worst), and mostly too high, where guessing mid-gap is 24% off. Any that it didn't find in the gap (8) count as at its edge. That missed our pass mark, since it often mistook the change from one guest to another. As it's run here, 30 levels of 3d metals were 0.19 eV from measured ones on average, or 22% of their mean depth, and mostly too high. Any that it didn't find in the gap (1) count as at its edge. The tests of the method as it's run here weren't blind: the calculation, and our rules for which values count, were refined after results on those cases had been seen, though nothing was fitted to them. With earlier builds and no larger supercell, a blind test passed our mark on 28 levels of Ti to Cu, nearly all in tetrahedral semiconductors, whose depths were 0.18 eV from measured ones on average (21% of the mean depth), though both in gaps of over 3.5 eV were 0.8 eV too high. Formation energies were checked only for 8 interstitial 3d metals in Si, and were 0.43 eV (16%) from measured ones on average, and mostly too low.", "formation_energies": "They are VASP's, all raised by 0.02 eV, which is our DFT code's difference from it on single points at a charge of 0, each with its own elements. That is because VASP's PAW files here are lighter."}, "values": {"host_band_gap_in_HSE06_eV": 1.33, "stable_charges": [0, -1], "transition_levels": [{"charges": "0/-1", "above_valence_band_eV": 0.87, "below_conduction_band_eV": 0.46}], "formation_energy_with_fermi_level_at_valence_band_top_eV": {"+1": 1.49, "0": 1.47, "-1": 2.34, "-2": 4.26}, "formation_energy_with_fermi_level_in_mid_gap_eV": 1.47, "growth_for_these_energies": {"favours_the_defect": "most", "chemical_potentials_from_elements_at_0_K_eV": {"Fe": -0.1, "Al": -0.48}, "in_equilibrium_with": ["the phases into which the crystal would decompose, in its place", "elemental Sb", "solid Fe₂Al from Alexandria", "solid AlSb from the Materials Project"]}, "unpaired_electrons": {"0": 5, "-1": 4}, "capture_of_a_carrier": {"check_of_the_relaxation_energy": {"method": "r²SCAN+rVV10 in VASP, on its own structures, corrected for each cell's size", "in_the_first_supercell_at_one_k_point_eV": 0.07, "in_96_atoms_with_four_k_points_eV": 0.09}, "charge_before": -1, "captures": "hole", "zero_phonon_line_eV": 0.87, "relaxation_energy_eV": 0.07, "mean_phonon_energy_meV": null, "huang_rhys_factor": null, "classical_barrier_to_nonradiative_capture_eV": null, "emission_peak_if_radiative_eV": 0.8, "emission_width_at_300_K_eV": 0.14}}, "bader_charges": {"method": "Bader's partition of r²SCAN+rVV10's density in our DFT code, on VASP's structures and spins, in units of e. They are usually much smaller than formal charges.", "by_the_cell's_charge": {"0": {"guest": 0.72, "atom_that_it_replaces": 1.99, "nearest_neighbours": [{"element": "Sb", "count": 2, "mean_charge": -1.54, "in_the_perfect_crystal": -1.91}, {"element": "As", "count": 2, "mean_charge": -1.8, "in_the_perfect_crystal": -2.06}]}, "−1": {"guest": 0.64, "atom_that_it_replaces": 1.99, "nearest_neighbours": [{"element": "Sb", "count": 2, "mean_charge": -1.67, "in_the_perfect_crystal": -1.91}, {"element": "As", "count": 2, "mean_charge": -1.87, "in_the_perfect_crystal": -2.06}]}}}, "second_code": {"method": "Our DFT code repeated the stable states in r²SCAN+rVV10 as single points on VASP's structures and spins, with its own PAW files and its own energies of the elements. It then searched each for a lower electronic state, with the spin free and the atoms held. The structures, the band edges, any change in a larger supercell and any hydrogen-like estimate are taken from the first calculation, so those aren't checked.", "levels_above_valence_band": {"(0/−1)": {"VASP_eV": 0.87, "dft_eV": 0.86, "difference_as_percent_of_the_gap": -0.3}}, "formation_energy_from_the_elements_in_mid_gap": {"VASP_eV": 1.82, "dft_eV": 1.85, "difference_as_percent": 1.3}, "search_by_charge": {"0": "It found no state more than 0.05 eV lower.", "−1": "It found no state more than 0.05 eV lower."}}}, "HSE06": {"method": {"name": "HSE06 supercell at one k-point, with the atoms relaxed from where r²SCAN+rVV10 left them after a search in PBEsol, and corrected for its size, with r²SCAN+rVV10's changes of energy in a larger supercell of 96 atoms at four k-points", "program": "Our DFT code, after the semilocal runs in VASP 6.6.1, with our own scripts for the search, the relaxations and the size correction", "known_error": "As it's run here, against 45 measured levels of 3d metals on a site (19 in Si or Ge), this method was 0.18 eV off on average, or 16% of the gap (101% at worst), where guessing mid-gap is 24% off. Any that it didn't find in the gap (7) count as at its edge. That missed our pass mark, since it often mistook the change from one guest to another. As it's run here, 30 levels of 3d metals were 0.18 eV from measured ones on average, or 21% of their mean depth. Any that it didn't find in the gap (5) count as at its edge. The tests of the method as it's run here weren't blind: the calculation, and our rules for which values count, were refined after results on those cases had been seen, though nothing was fitted to them."}, "values": {"host_band_gap_eV": 1.34, "stable_charges": null, "transition_levels": [{"charges": "+1/0", "above_valence_band_eV": null, "below_conduction_band_eV": null}, {"charges": "0/-1", "above_valence_band_eV": 0.49, "below_conduction_band_eV": 0.85}], "capture_of_a_carrier": {"check_of_the_relaxation_energy": {"method": "r²SCAN+rVV10 in VASP, on its own structures, corrected for each cell's size", "in_the_first_supercell_at_one_k_point_eV": 0.11, "in_96_atoms_with_four_k_points_eV": 0.09}, "charge_before": 0, "captures": "electron", "zero_phonon_line_eV": 0.85, "relaxation_energy_eV": 0.12, "mean_phonon_energy_meV": 38, "huang_rhys_factor": 3.1, "classical_barrier_to_nonradiative_capture_eV": 1.14, "emission_peak_if_radiative_eV": 0.74, "emission_width_at_300_K_eV": 0.2}}}, "DD-RSH-CAM": {"method": {"name": "DD-RSH-CAM supercell at one k-point, with the atoms relaxed from where r²SCAN+rVV10 left them after a search in PBEsol, and corrected for its size, with r²SCAN+rVV10's changes of energy in a larger supercell of 96 atoms at four k-points", "program": "Our DFT code, after the semilocal runs in VASP 6.6.1, with our own scripts for the search, the relaxations and the size correction", "known_error": "As it's run here, against 42 measured levels of 3d metals on a site (19 in Si or Ge), this method was 0.23 eV off on average, or 19% of the gap (89% at worst), where guessing mid-gap is 24% off. Any that it didn't find in the gap (7) count as at its edge. That missed our pass mark, since it often mistook the change from one guest to another. It gave no value for 3 more. As it's run here, 27 levels of 3d metals were 0.44 eV from measured ones on average, or 51% of their mean depth. We count that as a miss. Any that it didn't find in the gap (7) count as at its edge. It gave no value for 3 more, which may be the harder ones. The tests of the method as it's run here weren't blind: the calculation, and our rules for which values count, were refined after results on those cases had been seen, though nothing was fitted to them."}, "values": {"host_band_gap_eV": 1.42, "stable_charges": null, "transition_levels": [{"charges": "+1/0", "above_valence_band_eV": null, "below_conduction_band_eV": null}, {"charges": "0/-1", "above_valence_band_eV": 0.46, "below_conduction_band_eV": 0.97}], "capture_of_a_carrier": {"check_of_the_relaxation_energy": {"method": "r²SCAN+rVV10 in VASP, on its own structures, corrected for each cell's size", "in_the_first_supercell_at_one_k_point_eV": 0.11, "in_96_atoms_with_four_k_points_eV": 0.09}, "charge_before": 0, "captures": "electron", "zero_phonon_line_eV": 0.97, "relaxation_energy_eV": 0.14, "mean_phonon_energy_meV": 37, "huang_rhys_factor": 4.0, "classical_barrier_to_nonradiative_capture_eV": 1.16, "emission_peak_if_radiative_eV": 0.82, "emission_width_at_300_K_eV": 0.22}}}}, "agreement": "This defect has no settled list of stable charges in HSE06 or DD-RSH-CAM, so the functionals aren't compared on those, or on whether it has donor or acceptor levels. The one level that can be compared is (0/−1): r²SCAN+rVV10, HSE06 and DD-RSH-CAM put it 65%, 37% and 32% of the way up their gaps, and differ by 33% of the gap. Levels that aren't settled in HSE06 and DD-RSH-CAM are left out of this comparison, and may differ more. These results aren't independent: the hybrids start from r²SCAN+rVV10's structures and spins, or from each other's, and try no other charge, and r²SCAN+rVV10 takes HSE06's band edges.", "formation_energy_from_the_elements_in_mid_gap": {"about": "The guest comes from its element at 0 K, and any atom that it replaces returns to its own, so no compound limits their chemical potentials. The Fermi level is in the middle of HSE06's gap, and each method has its own lowest charge there. The elements have r²SCAN's structures and magnetic orders in each method, but for weak moments and moves worth under 0.05 eV, and any change that r²SCAN found in a larger supercell is added in each. Unless it's noted otherwise, the r²SCAN and rev-vdW-DF2 values are VASP's, shifted by our DFT code's difference from it on single points in r²SCAN. The HSE06 value comes from the same code and supercells as its levels, with no dispersion forces. The rev-vdW-DF2 value comes from single points in VASP on r²SCAN's structures and spins, at each charge within 0.5 eV of the lowest in r²SCAN. HSE06's and rev-vdW-DF2's formation energies haven't been checked against measurements.", "r²SCAN+rVV10": {"program": "VASP, shifted towards our DFT code", "charge": 0, "energy_eV": 1.85}, "HSE06": {"no_value": "It isn't settled in this method."}, "rev-vdW-DF2": {"program": "VASP, shifted towards our DFT code", "charge": 0, "energy_eV": 2.08}, "agreement": {"on_the_sign": "they agree", "spread_eV": 0.23, "spread_as_percent_of_the_mean_size": 12}}, "explaining_quantities": {"about": "These are for the first supercell, and the charges that came out stable, except those whose energy is only an estimate. Each functional relaxes from the last one's structure, and stops once it's predicted to gain under 8 meV more (16 in r²SCAN, after its first step), so distances may be a few hundredths of an Å off its own minimum, or still the last one's. One k-point can split bonds that should be equal, by as much as 6% for a soft centre in a narrow gap, and so a splitting of that size doesn't show a real distortion. A guest's move off its site may be false too. Orbitals are Kohn–Sham ones at the supercell's one k-point, which misses the band edges, and count from that functional's own valence-band top with no correction for the cell's charge, so they aren't transition levels. The nearest atoms needn't all be bonded.", "host_band_edges_on_r²SCAN+rVV10's_structure_with_the_mean_potentials_aligned": {"r²SCAN+rVV10": {"valence_band_top_eV": 0.0, "conduction_band_bottom_eV": 1.02}, "HSE06": {"valence_band_top_eV": -0.25, "conduction_band_bottom_eV": 1.08}}, "host_static_permittivity_in_r²SCAN_principal_values": [11.1, 11.1, 11.2], "r²SCAN+rVV10": {"moments_and_shares": "within VASP's atomic spheres", "nearest_atoms_of_the_replaced_atom_Å": {"As": [2.49, 2.5], "Sb": [2.63, 2.63]}, "by_charge": {"0": {"nearest_atoms_Å": {"As": [2.45, 2.45], "Sb": [2.62, 2.62]}, "guest_off_its_site_Å": 0.09, "largest_move_of_a_host_atom_Å": 0.07, "the_cell's_moment_μB": 5, "moment_on_the_guest_μB": 3.55, "highest_filled_orbital": {"eV": -0.02, "percent_on_the_guest": 16}, "lowest_empty_orbital": {"eV": 0.75, "percent_on_the_guest": 81}}, "-1": {"nearest_atoms_Å": {"As": [2.45, 2.45], "Sb": [2.61, 2.61]}, "guest_off_its_site_Å": 0.11, "largest_move_of_a_host_atom_Å": 0.09, "the_cell's_moment_μB": 4, "moment_on_the_guest_μB": 3.27, "highest_filled_orbital": {"eV": 0.39, "percent_on_the_guest": 92}, "lowest_empty_orbital": {"eV": 1.33, "percent_on_the_guest": 84}}}}, "HSE06": {"moments_and_shares": "Hirshfeld's and Voronoi's, in our DFT code", "nearest_atoms_of_the_replaced_atom_Å": {"As": [2.5, 2.5], "Sb": [2.62, 2.62]}, "by_charge": {"+1": {"is_settled": false, "nearest_atoms_Å": {"As": [2.45, 2.46], "Sb": [2.66, 2.67]}, "guest_off_its_site_Å": 0.15, "largest_move_of_a_host_atom_Å": 0.12, "the_cell's_moment_μB": 4, "moment_on_the_guest_μB": 3.67, "highest_filled_orbital": {"eV": -0.37, "percent_on_the_guest": 1}, "lowest_empty_orbital": {"eV": 0.28, "percent_on_the_guest": 9}}, "0": {"is_settled": false, "nearest_atoms_Å": {"As": [2.47, 2.48], "Sb": [2.65, 2.65]}, "guest_off_its_site_Å": 0.11, "largest_move_of_a_host_atom_Å": 0.05, "the_cell's_moment_μB": 5, "moment_on_the_guest_μB": 3.82, "highest_filled_orbital": {"eV": -0.14, "percent_on_the_guest": 9}, "lowest_empty_orbital": {"eV": 1.08, "percent_on_the_guest": 34}}, "-1": {"is_settled": false, "nearest_atoms_Å": {"As": [2.49, 2.5], "Sb": [2.64, 2.64]}, "guest_off_its_site_Å": 0.11, "largest_move_of_a_host_atom_Å": 0.06, "the_cell's_moment_μB": 4, "moment_on_the_guest_μB": 3.56, "highest_filled_orbital": {"eV": 0.14, "percent_on_the_guest": 11}, "lowest_empty_orbital": {"eV": 1.87, "percent_on_the_guest": 6}}}}, "DD-RSH-CAM": {"moments_and_shares": "Hirshfeld's and Voronoi's, in our DFT code", "nearest_atoms_of_the_replaced_atom_Å": {"As": [2.5, 2.5], "Sb": [2.62, 2.62]}, "by_charge": {"+1": {"is_settled": false, "nearest_atoms_Å": {"As": [2.51, 2.51], "Sb": [2.75, 2.76]}, "guest_off_its_site_Å": 0.17, "largest_move_of_a_host_atom_Å": 0.13, "the_cell's_moment_μB": 4, "moment_on_the_guest_μB": 3.93, "highest_filled_orbital": {"eV": -0.38, "percent_on_the_guest": 1}, "lowest_empty_orbital": {"eV": 0.32, "percent_on_the_guest": 7}}, "0": {"is_settled": false, "nearest_atoms_Å": {"As": [2.52, 2.52], "Sb": [2.7, 2.7]}, "guest_off_its_site_Å": 0.1, "largest_move_of_a_host_atom_Å": 0.08, "the_cell's_moment_μB": 5, "moment_on_the_guest_μB": 4.03, "highest_filled_orbital": {"eV": -0.2, "percent_on_the_guest": 6}, "lowest_empty_orbital": {"eV": 0.94, "percent_on_the_guest": 24}}, "-1": {"is_settled": false, "nearest_atoms_Å": {"As": [2.54, 2.54], "Sb": [2.7, 2.7]}, "guest_off_its_site_Å": 0.12, "largest_move_of_a_host_atom_Å": 0.1, "the_cell's_moment_μB": 4, "moment_on_the_guest_μB": 3.8, "highest_filled_orbital": {"eV": 0.1, "percent_on_the_guest": 9}, "lowest_empty_orbital": {"eV": 1.96, "percent_on_the_guest": 2}}}}}, "structure": {"host": {"relaxed_in": "r²SCAN+rVV10", "relaxed_by": "our DFT code", "cell": {"a": 4.179, "c": 5.918}, "sites": [["Al", "2g", 0, 0.5, 0.2691], ["Sb", "1a", 0, 0, 0], ["As", "1c", 0.5, 0.5, 0.5]], "starting_structure": "an ordered model of a disordered alloy, made by putting other elements into a structure from the Materials Project or the Crystallography Open Database and relaxing it with the learned potential PET-OMat"}, "defect_in_r²SCAN+rVV10": {"supercell_vectors_Å": [[-4.179, -8.358, -5.918], [4.179, -8.358, 5.918], [-8.358, 4.179, 5.918]], "the_16_nearest_atoms_from_the_guest_by_charge_Å": {"0": [["As", -2.1, 0.0, 1.25], ["As", 2.11, 0.0, 1.26], ["Sb", 0.0, -2.03, -1.65], ["Sb", 0.01, 2.03, -1.66], ["Al", -2.1, 2.08, 2.62], ["Al", -2.1, -2.08, 2.62], ["Al", 2.09, 2.08, 2.63], ["Al", 2.1, -2.08, 2.63], ["Al", 0.0, 4.15, -0.08], ["Al", 0.01, -4.16, -0.08], ["Al", 4.19, 0.0, -0.09], ["Al", -4.2, 0.0, -0.09], ["Al", -2.08, 2.08, -3.28], ["Al", -2.09, -2.09, -3.28], ["Al", 2.09, 2.08, -3.29], ["Al", 2.09, -2.09, -3.29]], "-1": [["As", -2.12, -0.02, 1.24], ["As", 2.12, 0.01, 1.24], ["Sb", -0.01, -2.02, -1.65], ["Sb", 0.02, 2.02, -1.66], ["Al", -2.11, 2.06, 2.6], ["Al", 2.1, -2.06, 2.6], ["Al", 2.11, 2.07, 2.61], ["Al", -2.11, -2.08, 2.61], ["Al", 0.0, 4.14, -0.14], ["Al", 0.01, -4.15, -0.13], ["Al", 4.19, 0.0, -0.1], ["Al", -4.2, 0.0, -0.09], ["Al", 2.05, -2.09, -3.27], ["Al", -2.05, 2.09, -3.28], ["Al", 2.06, 2.09, -3.29], ["Al", -2.06, -2.11, -3.29]]}}}, "notes": {"on all the methods": ["Charges from +3 to −3 were calculated, in a supercell of 48 atoms whose images lie 11.1 Å apart. There, at one mean-value k-point, away from Γ, VASP relaxed 53 defect structures with PBEsol, and then, with r²SCAN+rVV10, the best at each charge that the defect held. A relaxation stops, often at its first step in the second functional, once it is predicted to gain under 4 meV more in the first or 8 meV in the second (16 after its first step), and that gain is counted. One that runs out of steps may have up to 50 meV left. The size correction (after Kumagai and Oba) uses a static permittivity of 11.1 to 11.2 by axis. Of the structures in PBEsol, 12 began from random distortions, at charges of +1, 0 and −1. Where PBEsol left other forms near the best there, the lowest few were relaxed in r²SCAN+rVV10 too. That stage found no clearly lower state that is counted.", "Only the nearest neighbours are listed, so longer bonds may be left out.", "Every value leaves out spin–orbit coupling, which in r²SCAN+rVV10 narrows the host's gap by 0.17 eV (17%).", "The host was relaxed with its symmetry kept. On a coarser k-mesh that both codes took, VASP's gap with the supercell's PAW files differs from our DFT code's in HSE06 by +0.025 eV (+1.9%), and in DD-RSH-CAM by +0.101 eV (+7.2%). The conduction-band bottom is set by our DFT code's gap, so depths below it from VASP's cells would change by as much against VASP's own.", "DD-RSH-CAM's share of exact exchange comes from the electronic permittivity in r²SCAN, and wasn't made self-consistent. Fitted to the screening in the random-phase approximation on r²SCAN's bands, its inverse range is 1.17 Å⁻¹.", "The search can still miss a lower structure. In 91 settled defects of a random sample, twelve further random starting structures at each charge that they held lowered the least energy at some Fermi level by over 0.1 eV in 11, in r²SCAN's first supercell. The median of those falls was 0.4 eV (17% of the gap), and the largest 1.9 eV. Counting unstable charges too, 27 of 424 states fell by over 0.1 eV. This record's values include no such further random structures.", "To scale any error here, 0.1 eV is 7.5% of this crystal's gap in HSE06. The tests and other runs of ours that the methods' notes cite mostly used earlier builds of the programs."], "on r²SCAN+rVV10": ["Aligned by the mean electrostatic potential, HSE06's valence-band top lies 0.25 eV below r²SCAN+rVV10's, and its conduction-band bottom 0.06 eV above r²SCAN+rVV10's, whose gap is 1.02 eV with the supercell's settings. Unless it is said below, a deep level stays put while those edges move, so its depth changes by that edge's shift.", "With r²SCAN+rVV10, VASP also relaxed the states that are stable or nearly so in a larger supercell, of 96 atoms whose images lie 14.5 Å apart, and corrected them likewise. That changed their energies by −0.06 eV at +1, +0.02 eV at 0 and +0.01 eV at −1. In that cell they and the perfect crystal were last relaxed with four k-points in place of one, which by itself changed their energies by up to 0.01 eV, except that a state with a trapped or a widely spread carrier kept one, and takes that change from a state without it. The results include those changes, while the structures and the relaxation that follows a capture are the first cell's. Any other charge takes the change of the nearest one that was repeated. Counting from the valence-band top, the first cell alone gave (0/−1) at 0.87 eV.", "No positive state was found to be stable in the gap (though the crossing (+1/0) lies only 0.02 eV inside the valence band).", "At a charge of −1, with four unpaired electrons and 94% of the atoms' spin on one Fe, it has 2 As at 2.45 Å and 2 Sb at 2.61 Å, where Al had 2 As at 2.50 Å and 2 Sb at 2.63 Å. At a charge of 0, with five unpaired electrons and 87% of the atoms' spin on one Fe, it has 2 As at 2.45 Å and 2 Sb at 2.62 Å, where Al had 2 As at 2.50 Å and 2 Sb at 2.63 Å.", "These energies put the crystal 37 meV per atom above its competing phases of other formulas, so it is taken as level with them, which narrows the chemical potentials' range or fixes them.", "At a charge of −1 the defect can capture a hole from the valence-band top, which frees 0.87 eV. The atoms then move, by 0.9 amu^½ Å in mass-weighted distance, and give 0.07 eV to phonons, so the emission peaks at 0.80 eV. Of that relaxation, 0.03 eV is the correction for the cell's size, mostly for the ions' polarisation beyond it. The motion and its forces are only those within the cell. They relax too little within the cell for the phonons' energy to be told from noise, but by a classical estimate the band is 0.14 eV wide at half its height at 300 K. As it came, that energy is 38 meV, for a Huang–Rhys factor of 1.9, which is only for information. The two states' parabolas cross 2.2 eV up, which is the classical barrier to capture without light. Any error in HSE06's gap passes into these energies. This isn't the light of a transition within Fe's own d or f shells, which wasn't calculated. With so little relaxation the barrier can't be told from noise either. In our tests of an earlier version of this method in GaN, emission peaks were 0.15 to 0.9 eV too low, or 4 to 26% of its gap.", "Where Fe has a partly filled d or f shell, its levels are less sure, since r²SCAN misplaces such a shell.", "At a charge of +1, where it isn't stable, the last carriers may be the band's own, which only so small a cell holds near the defect.", "The chemical potentials rest on energies at 0 K in r²SCAN+rVV10, by our DFT code, of the elements, the host and any competing phases, each relaxed within its symmetry and searched for lower magnetic states in small cells. Those phases were picked from lists of known and predicted crystals by earlier calculations and learned potentials' estimates, so one may have been missed. Unmeasured cells that seem to be only the host with a little of the guest weren't counted.", "The potentials depend on a compound of which our lists have no measured structure. If it isn't really so stable, the defect would usually cost less."], "on HSE06": ["Our DFT code then relaxed the perfect cell and six of the defect's structures in HSE06, on the same lattice but without dispersion forces. The perfect cell's atoms moved by up to 0.01 Å, which gained 0.01 eV, and the defect's structures were given the same moves beforehand. The valence-band top and the gap of 1.34 eV are HSE06's by our DFT code for the crystal's own cell, whose atoms were relaxed likewise, but on a k-mesh and with its symmetry kept. That widened the gap by 0.01 eV.", "A carrier is widely spread in the hybrid. In so small a cell such a hole's exchange with itself and the size correction tend to make its level too deep, and it may really be shallow. The levels beside a charge of +1 aren't settled.", "At each structure's end our DFT code searched for a lower electronic state, with the net spin free. The atoms were held in that search, so it can miss a state that is lower only once they have moved. For the states that count it found none more than 0.03 eV lower.", "With r²SCAN+rVV10, VASP also relaxed the states that are stable or nearly so in a larger supercell, of 96 atoms whose images lie 14.5 Å apart, and corrected them likewise. That changed their energies by −0.06 eV at +1, +0.02 eV at 0 and +0.01 eV at −1. In that cell they and the perfect crystal were last relaxed with four k-points in place of one, which by itself changed their energies by up to 0.01 eV, except that a state with a trapped or a widely spread carrier kept one, and takes that change from a state without it. HSE06 wasn't run in that cell, and its energies at those charges are given the same changes. Any other charge takes the change of the nearest one that was repeated.", "As the Fermi level rises through the gap, the defect's charge seems to go from +1 to 0, then −1. (+1/0) isn't settled, and came out 0.01 eV above the valence-band top and 1.33 eV below the conduction-band bottom. (0/−1) lies 0.49 eV above the valence-band top and 0.85 eV below the conduction-band bottom.", "Counting from the valence-band top, the study from r²SCAN+rVV10's energies, in HSE06's gap of 1.33 eV on r²SCAN's structure, has (0/−1) at 0.87 eV.", "At a charge of −1, with four unpaired electrons and 89% of the atoms' spin on one Fe, it has 2 As at 2.50 Å and 2 Sb at 2.64 Å, where Al had 2 As at 2.50 Å and 2 Sb at 2.62 Å. At a charge of 0, with five unpaired electrons and 76% of the atoms' spin on one Fe, it has 2 As at 2.48 Å and 2 Sb at 2.65 Å, where Al had 2 As at 2.50 Å and 2 Sb at 2.62 Å. At a charge of +1, with four unpaired electrons and 87% of the atoms' spin on one Fe, it has 2 As at 2.45 Å and 2 Sb at 2.67 Å, where Al had 2 As at 2.50 Å and 2 Sb at 2.62 Å.", "The defect's own relaxation in HSE06 gained 0.04 eV at +1, 0.03 eV at 0, 0.04 eV at −1 and 0.03 eV at −2. At a charge of +1 a carrier has a wide orbital, which in so small a cell gains up to 0.11 eV too much by exchange with itself, so it may be bound that much less.", "At a charge of 0 the defect can capture an electron from the conduction-band bottom, which frees 0.85 eV. The atoms then move, by 1.0 amu^½ Å in mass-weighted distance, and give 0.12 eV to phonons, so the emission peaks at 0.74 eV. Of that relaxation, 0.04 eV is the correction for the cell's size, mostly for the ions' polarisation beyond it. The motion and its forces are only those within the cell. By the forces that set off that motion, the phonons' mean energy is 38 meV, and so the Huang–Rhys factor is 3.1. That makes the band 0.16 eV wide at half its height in the cold, and 0.20 eV at 300 K. The two states' parabolas cross 1.1 eV up, which is the classical barrier to capture without light. Any error in HSE06's gap passes into these energies. Stiff modes rule the phonons' mean energy, so the Huang–Rhys factor is a lower bound. This isn't the light of a transition within Fe's own d or f shells, which wasn't calculated. This hybrid's light, as it's calculated here, wasn't checked against measurement.", "Where Fe has a partly filled d or f shell, its levels are less sure, since its starting structures and spins come from semilocal functionals, and a hybrid too can misplace such a shell."], "on DD-RSH-CAM": ["Our DFT code then relaxed the perfect cell and six of the defect's structures in DD-RSH-CAM, on the same lattice but without dispersion forces. The perfect cell's atoms moved by up to 0.01 Å, which gained 0.00 eV, and the defect's structures were given the same moves beforehand. The valence-band top and the gap of 1.42 eV are DD-RSH-CAM's by our DFT code for the crystal's own cell, whose atoms were relaxed likewise, but on a k-mesh and with its symmetry kept. That widened the gap by 0.01 eV. DD-RSH-CAM's share of exact exchange falls from 100% at short range to 11% at long range, which is the inverse of the crystal's electronic permittivity, and is half way between at 0.4 Å.", "A carrier is widely spread in the hybrid. In so small a cell such a hole's exchange with itself and the size correction tend to make its level too deep, and it may really be shallow. The levels beside a charge of +1 aren't settled.", "At each structure's end our DFT code searched for a lower electronic state, with the net spin free. The atoms were held in that search, so it can miss a state that is lower only once they have moved. For the states that count it found none more than 0.03 eV lower.", "With r²SCAN+rVV10, VASP also relaxed the states that are stable or nearly so in a larger supercell, of 96 atoms whose images lie 14.5 Å apart, and corrected them likewise. That changed their energies by −0.06 eV at +1, +0.02 eV at 0 and +0.01 eV at −1. In that cell they and the perfect crystal were last relaxed with four k-points in place of one, which by itself changed their energies by up to 0.01 eV, except that a state with a trapped or a widely spread carrier kept one, and takes that change from a state without it. DD-RSH-CAM wasn't run in that cell, and its energies at those charges are given the same changes. Any other charge takes the change of the nearest one that was repeated.", "As the Fermi level rises through the gap, the defect's charge seems to go from +1 to 0, then −1. (+1/0) isn't settled, and came out 0.01 eV above the valence-band top and 1.41 eV below the conduction-band bottom. (0/−1) lies 0.46 eV above the valence-band top and 0.97 eV below the conduction-band bottom.", "Counting from the valence-band top, the study from r²SCAN+rVV10's energies, in HSE06's gap of 1.3 eV, has (0/−1) at 0.87 eV. That puts (0/−1) 0.46 eV below HSE06's conduction-band bottom.", "At a charge of −1, with four unpaired electrons and 95% of the atoms' spin on one Fe, it has 2 As at 2.54 Å and 2 Sb at 2.70 Å, where Al had 2 As at 2.50 Å and 2 Sb at 2.62 Å. At a charge of 0, with five unpaired electrons and 81% of the atoms' spin on one Fe, it has 2 As at 2.52 Å and 2 Sb at 2.70 Å, where Al had 2 As at 2.50 Å and 2 Sb at 2.62 Å. At a charge of +1, with four unpaired electrons and 93% of the atoms' spin on one Fe, it has 2 As at 2.51 Å and 2 Sb at 2.75 Å, where Al had 2 As at 2.50 Å and 2 Sb at 2.62 Å.", "In DD-RSH-CAM some of the charge is in a band at a charge of −2, so that state is left out.", "The defect's own relaxation in DD-RSH-CAM gained 0.17 eV at +1, 0.11 eV at 0 and 0.12 eV at −1. At a charge of +1 a carrier has a wide orbital, which in so small a cell gains up to 0.18 eV too much by exchange with itself, so it may be bound that much less.", "At a charge of 0 the defect can capture an electron from the conduction-band bottom, which frees 0.97 eV. The atoms then move, by 1.3 amu^½ Å in mass-weighted distance, and give 0.14 eV to phonons, so the emission peaks at 0.82 eV. Of that relaxation, 0.04 eV is the correction for the cell's size, mostly for the ions' polarisation beyond it. The motion and its forces are only those within the cell. By the forces that set off that motion, the phonons' mean energy is 37 meV, and so the Huang–Rhys factor is 4.0. That makes the band 0.17 eV wide at half its height in the cold, and 0.22 eV at 300 K. The two states' parabolas cross 1.2 eV up, which is the classical barrier to capture without light. Any error in DD-RSH-CAM's gap passes into these energies. Stiff modes rule the phonons' mean energy, so the Huang–Rhys factor is a lower bound. This isn't the light of a transition within Fe's own d or f shells, which wasn't calculated. This hybrid's light, as it's calculated here, wasn't checked against measurement.", "Where Fe has a partly filled d or f shell, its levels are less sure, since its starting structures and spins come from semilocal functionals, and a hybrid too can misplace such a shell."]}, "run_times": ["HSE06 single point, with a search for lower states, in our DFT code, 2 runs (48 atoms): 538 to 1,691 s each on 8 vCPUs (Intel Xeon).", "HSE06 relaxation, with a search for lower states, in our DFT code, 7 runs (48 atoms): 164 to 1,923 s each on 8 vCPUs (AMD EPYC, Intel Xeon).", "HSE06 band edges of the host in our DFT code, 2 runs (4 atoms): 13 s each on 16 vCPUs (Intel Xeon).", "HSE06 relaxation of the host's own cell in our DFT code (4 atoms): 9 s on 8 vCPUs (AMD EPYC).", "DD-RSH-CAM single point, with a search for lower states, in our DFT code, 2 runs (48 atoms): 689 to 1,689 s each on 8 vCPUs (AMD EPYC, Intel Xeon).", "DD-RSH-CAM relaxation, with a search for lower states, in our DFT code, 7 runs (48 atoms): 666 to 9,737 s each on 8 vCPUs (AMD EPYC, Intel Xeon).", "DD-RSH-CAM band edges of the host in our DFT code, 2 runs (4 atoms): 14 to 16 s each on 16 vCPUs (Intel Xeon).", "DD-RSH-CAM relaxation of the host's own cell in our DFT code (4 atoms): 16 s on 8 vCPUs (Intel Xeon).", "HSE06 single point of a reference in our DFT code, 2 runs (1 atoms): 7 to 43 s each on 8 vCPUs (AMD EPYC).", "r²SCAN+rVV10 single point, with a search for lower states, in our DFT code, 3 runs (48 atoms): 94 to 232 s each on 8 vCPUs (AMD EPYC, Intel Xeon).", "r²SCAN+rVV10 single point of a reference in our DFT code, 2 runs (1 atoms): 3 to 4 s each on 8 vCPUs (AMD EPYC)."]}